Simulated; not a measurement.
{"formula": "Ca2Al", "space_group": "I4/mmm", "property": "optical response and colour of a metal", "method": {"name": "r²SCAN", "program": "dft", "known_error": "In our tests on 21 metals, its reflectance near 633 nm missed the measured one by 4 percentage points in the median, but by 19 to 28 in copper, TiN and AuAl₂, and in an earlier test by 38 in VN."}, "notes": ["The spectrum is that of independent particles, without local fields or spin–orbit coupling. The free electrons' damping isn't calculated, but taken as 0.1 eV. The transitions between bands are smeared by 0.1 eV, and their lifetimes, which would smooth peaks and dips, are left out.", "A reflectance is a flat surface's at normal incidence, and the colour is that of its mirror reflection in daylight. They and ε are means over polarisations. The film is free-standing and has that mean ε, and the sunlight is AM1.5G. The sphere is far smaller than the wavelength, and a value for a range is a mean over photon energy. The dip is the lowest clear local minimum from 390 to 750 nm, and its place is only rough.", "The lowest plasmon is taken as the first energy at which ε₁ rises through zero with an ε₂ under 2, or under 5 if that zero is sharp. The strongest peak of energy loss can lie far higher. Over 8 eV ε₁ often grazes zero, so the plasmon can be many eV wide, and another zero could have counted. Its energy hasn't been tested against measurement."], "caution": "The crystal's structure or ground state is in some doubt; see the notes after the results.", "structure": {"cell": {"a": 3.72, "c": 13.533}, "sites": [["Ca", "4e", 0, 0, 0.3632], ["Al", "2a", 0, 0, 0]], "relaxed_in": "r²SCAN", "starting_structure": "a calculated one from the Alexandria database"}, "values": {"unscreened_plasma_energy_of_free_electrons_eV": 4.58, "least_unscreened_plasma_energy_over_polarisations_eV": 4.39, "polarisation_of_plasmon_and_onset": "along c", "lowest_plasmon_eV": 10.82, "interband_onset_eV": null, "reflectance_percent": {"450 nm": 42, "550 nm": 67, "633 nm": 69, "650 nm": 69}, "permittivity_at_633_nm": {"ε1": -9.5, "ε2": 9.0}, "dip_in_reflectance": {"wavelength_nm": 470, "reflectance_percent": 41}, "interband_ε2": {"0.5 eV": 29, "0.75 eV": 36, "1 eV": 33, "1.25 eV": 20, "1.5 eV": 13, "2 eV": 8.2, "3 eV": 6.2, "5 eV": 2.4}, "plasmonic_quality_−ε1/ε2_at_633_nm": 1.1, "colour_CIELAB": {"L*": 84, "a*": 1, "b*": 22, "C*": 22}, "sunlight_absorbed_by_an_opaque_piece_percent": 34, "daylight_through_a_10_nm_film_percent": 53, "width_of_hyperbolic_range_eV": 0.0, "absorption_of_a_small_sphere_in_water_um2_per_um3": {"400 to 700 nm": 39, "700 to 1350 nm": 6.0}, "mean_interband_ε2_from_800_to_2500_nm": 27}, "ground_state": {"method": "r²SCAN", "program": "dft", "energy_above_hull_meV_per_atom": 55, "magnetic_order": "none"}, "notes_on_the_results": {"notes": ["The free electrons' plasma energy is 4.58 eV (4.4 across c and 4.9 along c). The plasmon is given for light polarised along c, where the crystal conducts best. That polarisation's ε₁ first rises through zero at 3.10 eV, but with an ε₂ of 4.6 that is too damped to count as a plasmon. With such a loss a zero counts only if its width is under a fifth of its energy, and this one's width is 2.55 eV. The lowest zero that is sharp, or has little loss, is the plasmon at 10.82 eV.", "Up to 8 eV, the mean ε₂ of the transitions between bands has local peaks of 39 at 0.8 eV, 6.6 at 2.9 eV and 3.3 at 5.8 eV. For light polarised along c, the ε₂ of the transitions between bands is already over 1 at 0.3 eV, the lowest energy that is looked at, so no onset is given. A clear window, in which it stays under 1 just above the plasmon, is looked for only where the plasmon lies under 5 eV.", "At 633 nm, depending on the polarisation, it reflects 67% across c and 74% along c, a contrast of 8 points by the unrounded values.", "Between 0.5 and 5 eV, a small sphere of it in water absorbs with its most prominent peak at 4.89 eV, where its cross-section for each volume is 174 μm² per μm³ and ε is −2.9 + 2.0i for the polarisation that absorbs most. The sphere's plasmon needs ε₁ near −3.5 and a small ε₂.", "From 5.30 eV to 5.72 eV, ε₁ is negative for one polarisation and positive for another, and that is the widest of several such stretches. But to count as hyperbolic it has to be larger in size than ε₂ in both, and no such range is 0.05 eV wide. Within that stretch it comes nearest at 5.52 eV, where ε is −1.0 + 2.4i across c and 0.40 + 3.4i along c.", "The remaining notes are on the crystal's structure and ground state.", "Another structure of this formula, one built by analogy with a form of Ca₂In, in space group Pnma, lies 19 meV per atom below the crystal."]}, "run_times": {"this_property": ["r²SCAN single point with independent-particle optics (3 atoms, 800 k-points, 400-point k-mesh for the optics, 49 bands, k·p interpolation between the k-points): 20 s on 4 vCPUs (AMD EPYC)."]}}